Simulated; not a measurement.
{"formula": "CsSbClF3", "space_group": "I-42m", "property": "Seebeck coefficient against doping and temperature", "of": {"carriers": "holes"}, "method": {"name": "Boltzmann equation at a constant relaxation time, on HSE06's bands with spin–orbit coupling, as our own script fitted them to its levels and r²SCAN's", "program": "The DFT code and BoltzTraP2 26.3.1", "known_error": "In our only tests with gaps over 1 eV in r²SCAN, on three oxides and TiCoSb, whose gaps reach 2.2 eV, it fell short of all 14 measured coefficients, typically by a third."}, "notes": ["BoltzTraP2 interpolated the bands from 61 k-points that symmetry leaves distinct, and misses further points near the edges by about 1 meV.", "Each mass is that of one parabolic band with as many holes and the same conductivity or Seebeck coefficient.", "While one sign of carrier conducts, the coefficient depends on how the relaxation time changes with energy, and not on its length. The second set of values has scattering in proportion to the density of states, which in doped crystals missed measurements by more, nearly always falling short, and sometimes had the wrong sign.", "The highest power factor is sought among the dopings of 10¹⁷ to 10²¹ per cm³ that give the coefficient the carriers' own sign, and leave the Fermi level within 0.5 eV of the gap.", "Doping only moves the Fermi level in the static crystal's bands, which is crude at 10²¹ per cm³. Phonon drag and polarons are left out, and whether the crystal can be so doped or so heated isn't calculated.", "The remaining notes are on the crystal's structure and ground state.", "The gap of a halide in r²SCAN is typically 25 to 35% too narrow, by our tests.", "With spin–orbit coupling a gap in r²SCAN is usually too narrow, so it needn't be nearer the real one than the gap without."], "caution": "Some of these results are doubtful; see the notes after them.", "structure": {"cell": {"a": 9.898, "c": 11.705}, "sites": [["Cs", "4d", 0, 0.5, 0.25], ["Cs", "4e", 0, 0, 0.1964], ["Sb", "8i", 0.2105, 0.2105, 0.459], ["Cl", "8f", 0.2912, 0, 0], ["F", "8i", 0.2209, 0.2209, 0.8148], ["F", "16j", 0.0316, 0.2243, 0.3829]], "relaxed_in": "r²SCAN", "starting_structure": "a measured one from the Crystallography Open Database"}, "values": {"net_doping_per_cm3": [1e+18, 1e+19, 1e+20, 1e+21], "seebeck_coefficient_microvolt_per_K": {"300 K": [626, 428, 230, 47], "600 K": [674, 476, 276, 70], "900 K": [691, 492, 292, 78]}, "seebeck_coefficient_with_scattering_by_density_of_states_microvolt_per_K": {"300 K": [605, 406, 210, 26], "600 K": [658, 460, 261, 65], "900 K": [683, 484, 285, 79]}, "seebeck_coefficient_by_axis_microvolt_per_K": {"a": {"300 K": [626, 428, 230, 47], "600 K": [674, 476, 276, 70], "900 K": [691, 492, 292, 78]}, "c": {"300 K": [564, 366, 171, 4], "600 K": [625, 426, 228, 22], "900 K": [654, 456, 256, 49]}}, "conductivity_over_relaxation_time_1e18_per_ohm_m_s": {"300 K": [0.014, 0.14, 1.4, 10], "600 K": [0.011, 0.11, 1.1, 7.9], "900 K": [0.0086, 0.086, 0.83, 6.2]}, "conductivity_over_relaxation_time_by_axis_1e18_per_ohm_m_s": {"a": {"300 K": [0.022, 0.22, 2.1, 15], "600 K": [0.017, 0.17, 1.6, 12], "900 K": [0.013, 0.13, 1.2, 9.3]}, "c": {"300 K": [4.2e-05, 0.00041, 0.0035, 0.012], "600 K": [2e-05, 0.0002, 0.0019, 0.0088], "900 K": [1.3e-05, 0.00013, 0.0012, 0.0066]}}, "fermi_level_below_the_valence_band_top_eV": {"300 K": [-0.14, -0.08, -0.01, 0.1], "600 K": [-0.32, -0.2, -0.07, 0.09], "900 K": [-0.51, -0.33, -0.15, 0.07]}, "conductivity_mass_in_electron_masses": {"300 K": [1.9, 2.0, 2.0, 2.8], "600 K": [2.5, 2.6, 2.6, 3.6], "900 K": [3.3, 3.3, 3.4, 4.5]}, "seebeck_mass_in_electron_masses": {"300 K": [2.8, 2.8, 2.7, 1.6], "600 K": [2.0, 2.0, 2.0, 1.2], "900 K": [1.5, 1.5, 1.5, 0.9]}, "highest_power_factor_over_relaxation_time_1e10_W_per_m_K2_s": {"300 K": 8.1, "600 K": 9.9, "900 K": 8.9}, "doping_at_that_power_factor_per_cm3": {"300 K": 2e+20, "600 K": 3e+20, "900 K": 3e+20}, "seebeck_coefficient_at_that_power_factor_microvolt_per_K": {"300 K": 178, "600 K": 193, "900 K": 200}, "gap_of_these_bands_eV": 4.59}, "ground_state": {"method": "r²SCAN", "program": "dft", "energy_above_hull_meV_per_atom": 0, "magnetic_order": "none"}, "notes_on_the_results": {"notes": ["The bands are r²SCAN's, corrected by a fit to HSE06's own levels at 34 k-points. Near the edges the fit misses a point that is left out of it by about 1 meV, on average.", "The bands have a gap of 4.59 eV, against a gap of 3.96 eV in r²SCAN with spin–orbit coupling.", "Within 0.3 eV of their top, the valence bands have maxima at Γ (one valley).", "The values without an axis are for grains of all orientations side by side. It can conduct under 5% as well along c as it does at best, so the coefficient there is of little use."]}, "run_times": {"this_property": ["r²SCAN+SOC single point with band energies, 5 runs (24 atoms, 16 k-points): from 13 s (bands at 7 k-points) to 52 s (bands at 56 k-points) on 16 vCPUs, summing to 2.7 min.", "Gaussian-process model of a hybrid's correction to the bands, 3 runs: 1 to 2 s each on 4 vCPUs (AMD EPYC), summing to 4 s.", "HSE06+SOC single point with band energies, 4 runs (24 atoms, 2×2×2 k-mesh, light settings): from 2.8 min (bands at 6 k-points) to 7.1 min (bands at 9 k-points) on 32 vCPUs (Intel Xeon), summing to 17 min.", "BoltzTraP2, band interpolation and Boltzmann transport (24 atoms, 16 bands, 61 irreducible k-points): 3 s on 4 vCPUs (AMD EPYC).", "BoltzTraP2, band interpolation and search for valleys (24 atoms, 16 bands, 61 irreducible k-points): 1 s on 4 vCPUs (AMD EPYC).", "Together these used 9.6 vCPU-hours."]}}